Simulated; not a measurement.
{"material": "amorphous Sc₀.₆Al₀.₄O₁.₅ on 4H-SiC", "family": "amorphous insulators on GaN and silicon carbide", "design": {"channel": "4H-SiC", "host": "Sc", "guest": "Al", "share": 0.4, "nitrogen": 0}, "what": "one periodic stack of amorphous Sc₀.₆Al₀.₄O₁.₅ and 4H-SiC(0001), with two interfaces", "formula": "Al17Sc25C120H24O75Si120", "method": "Quenched from the melt with the learned potential PET-MAD, and partly relaxed in r²SCAN with the channel's inner planes held. The barriers use this stack's line-up, HSE06 edges for the channel, and dielectric-dependent PBE0 edges for the vibrating glass. The channel is two mirrored halves, whose backs are capped with hydrogen and face each other across a gap.", "check_against_measurements": {"summary": "Barriers for holes were compared with 18 photoemission values from three groups, mostly of simple oxides on GaN. A change of insulator within one group's values was 0.63 eV off, against 1.03 eV for predicting no change, but among the metal oxides alone it was hardly better than predicting no change. Barriers for electrons failed the same check (1.6 eV off, no better than no change), and oxynitrides, the interface's own dipole and the other properties are unchecked.", "properties": {"barrier for holes": {"bar": "missed, with an error in a change of 0.63 eV, where 0.5 was allowed and predicting no change gives 1.03", "least_change_taken_as_resolved": "0.65 eV"}}, "failed": {"barrier for electrons": "an error in a change of 1.63 eV, against a bar of 0.50 and 1.60 for predicting no change"}}, "known_limit": "Against 12 measured cases on GaN and SiC, ten of this method's conduction edges were within about 0.8 eV, as often high as low. MgO's was about 3 eV too low, and that of an oxide of Al and Ti 1.5 eV too high. So a change in the barrier for electrons between insulators was no better than predicting none.", "caveats": ["By our own rule, a cell is partly crystallised if its cations' strongest Bragg peak is over half a perfect crystal's. Glassy ones have 0.15 to 0.4 of it, and some lie between.", "The hybrid's gaps of these glasses can miss those of real films by about 2 eV either way. Silica's is 9.9 eV against a measured 8.9 (Afanas'ev and Stesmans, 2000), and MgO's barriers on GaN are 2.3 eV for holes and 0.1 for electrons, against a measured 1.2 and 2.8 (Supardan and colleagues, 2019)."], "quench_ps": 14.1, "partly_crystallised": false, "strongest_bragg_peak_of_the_cations": 0.281, "barriers_ev": {"electrons": 1.425, "holes": 1.89}, "r2scan_gap_at_one_k_point_ev": 2.247, "largest_force_left_ev_angstrom": 0.035, "structure_from_learned_potential": {"lattice_angstrom": [[9.228, 5.328, 0.0], [-9.228, 5.328, 0.0], [0.0, 0.0, 44.883]], "sites_fractional": [["Si", 0.0006, 0.4966, 0.6114], ["Si", 0.1675, 0.8303, 0.6106], ["Si", 0.0026, 0.9993, 0.6111], ["Si", 0.1658, 0.3318, 0.6103], ["Si", 0.334, 0.6667, 0.6094], ["Si", 0.3326, 0.1648, 0.6097], ["Si", 0.5011, 0.501, 0.6091], ["Si", 0.6671, 0.8326, 0.6103], ["Si", 0.4986, 0.9958, 0.6101], ["Si", 0.6665, 0.3324, 0.6104], ["Si", 0.8341, 0.6629, 0.6104], ["Si", 0.8287, 0.1608, 0.6128], ["C", 0.1661, 0.6641, 0.5966], ["C", 0.3325, 0.9978, 0.5966], ["C", 0.1679, 0.1669, 0.5963], ["C", 0.3331, 0.4994, 0.5963], ["C", 0.5005, 0.8322, 0.5958], ["C", 0.4996, 0.3327, 0.5965], ["C", 0.6687, 0.6662, 0.5964], ["C", 0.8344, 0.9985, 0.5973], ["C", 0.6647, 0.1645, 0.5971], ["C", 0.8345, 0.497, 0.5967], ["C", 0.0009, 0.8307, 0.597], ["C", 0.9971, 0.3291, 0.5977], ["Si", 0.1663, 0.6662, 0.5544], ["Si", 0.333, 0.9995, 0.5544], ["Si", 0.1666, 0.1667, 0.5544], ["Si", 0.3331, 0.4999, 0.5542], ["Si", 0.5002, 0.8334, 0.5541], ["Si", 0.4998, 0.3332, 0.5543], ["Si", 0.6673, 0.6669, 0.5543], ["Si", 0.8336, 0.0, 0.555], ["Si", 0.6665, 0.1663, 0.5548], ["Si", 0.8337, 0.4993, 0.5546], ["Si", 0.0001, 0.8328, 0.5547], ["Si", 0.9989, 0.3322, 0.555], ["C", 0.1667, 0.5, 0.5406], ["C", 0.3333, 0.8333, 0.5406], ["C", 0.1667, 1.0, 0.5406], ["C", 0.3333, 0.3333, 0.5406], ["C", 0.5, 0.6667, 0.5406], ["C", 0.5, 0.1667, 0.5406], ["C", 0.6667, 0.5, 0.5406], ["C", 0.8333, 0.8333, 0.5406], ["C", 0.6667, 1.0, 0.5406], ["C", 0.8333, 0.3333, 0.5406], ["C", 0.0, 0.6667, 0.5406], ["C", 0.0, 0.1667, 0.5406], ["Si", 0.1667, 0.5, 0.4984], ["Si", 0.3333, 0.8333, 0.4984], ["Si", 0.1667, 1.0, 0.4984], ["Si", 0.3333, 0.3333, 0.4984], ["Si", 0.5, 0.6667, 0.4984], ["Si", 0.5, 0.1667, 0.4984], ["Si", 0.6667, 0.5, 0.4984], ["Si", 0.8333, 0.8333, 0.4984], ["Si", 0.6667, 1.0, 0.4984], ["Si", 0.8333, 0.3333, 0.4984], ["Si", 0.0, 0.6667, 0.4984], ["Si", 0.0, 0.1667, 0.4984], ["C", 0.1667, 0.6667, 0.4843], ["C", 0.3333, 0.0, 0.4843], ["C", 0.1667, 0.1667, 0.4843], ["C", 0.3333, 0.5, 0.4843], ["C", 0.5, 0.8333, 0.4843], ["C", 0.5, 0.3333, 0.4843], ["C", 0.6667, 0.6667, 0.4843], ["C", 0.8333, 0.0, 0.4843], ["C", 0.6667, 0.1667, 0.4843], ["C", 0.8333, 0.5, 0.4843], ["C", 0.0, 0.8333, 0.4843], ["C", 0.0, 0.3333, 0.4843], ["Si", 0.1667, 0.6667, 0.4423], ["Si", 0.3333, 0.0, 0.4423], ["Si", 0.1667, 0.1667, 0.4423], ["Si", 0.3333, 0.5, 0.4423], ["Si", 0.5, 0.8333, 0.4423], ["Si", 0.5, 0.3333, 0.4423], ["Si", 0.6667, 0.6667, 0.4423], ["Si", 0.8333, 0.0, 0.4423], ["Si", 0.6667, 0.1667, 0.4423], ["Si", 0.8333, 0.5, 0.4423], ["Si", 0.0, 0.8333, 0.4423], ["Si", 0.0, 0.3333, 0.4423], ["C", 1.0, 0.5, 0.4284], ["C", 0.1667, 0.8333, 0.4284], ["C", 0.0, 0.0, 0.4284], ["C", 0.1667, 0.3333, 0.4284], ["C", 0.3333, 0.6667, 0.4284], ["C", 0.3333, 0.1667, 0.4284], ["C", 0.5, 0.5, 0.4284], ["C", 0.6667, 0.8333, 0.4284], ["C", 0.5, 1.0, 0.4284], ["C", 0.6667, 0.3333, 0.4284], ["C", 0.8333, 0.6667, 0.4284], ["C", 0.8333, 0.1667, 0.4284], ["Si", 1.0, 0.5, 0.3862], ["Si", 0.1667, 0.8333, 0.3862], ["Si", 0.0, 0.0, 0.3862], ["Si", 0.1667, 0.3333, 0.3862], ["Si", 0.3333, 0.6667, 0.3862], ["Si", 0.3333, 0.1667, 0.3862], ["Si", 0.5, 0.5, 0.3862], ["Si", 0.6667, 0.8333, 0.3862], ["Si", 0.5, 1.0, 0.3862], ["Si", 0.6667, 0.3333, 0.3862], ["Si", 0.8333, 0.6667, 0.3862], ["Si", 0.8333, 0.1667, 0.3862], ["C", 0.1667, 0.6667, 0.3721], ["C", 0.3333, 0.0, 0.3721], ["C", 0.1667, 0.1667, 0.3721], ["C", 0.3333, 0.5, 0.3721], ["C", 0.5, 0.8333, 0.3721], ["C", 0.5, 0.3333, 0.3721], ["C", 0.6667, 0.6667, 0.3721], ["C", 0.8333, 0.0, 0.3721], ["C", 0.6667, 0.1667, 0.3721], ["C", 0.8333, 0.5, 0.3721], ["C", 0.0, 0.8333, 0.3721], ["C", 0.0, 0.3333, 0.3721], ["H", 0.1667, 0.6667, 0.3483], ["H", 0.3333, 0.0, 0.3483], ["H", 0.1667, 0.1667, 0.3483], ["H", 0.3333, 0.5, 0.3483], ["H", 0.5, 0.8333, 0.3483], ["H", 0.5, 0.3333, 0.3483], ["H", 0.6667, 0.6667, 0.3483], ["H", 0.8333, 0.0, 0.3483], ["H", 0.6667, 0.1667, 0.3483], ["H", 0.8333, 0.5, 0.3483], ["H", 0.0, 0.8333, 0.3483], ["H", 0.0, 0.3333, 0.3483], ["Si", 0.9989, 0.5039, 0.9996], ["Si", 0.169, 0.8464, 0.0004], ["Si", 0.0025, 0.0052, 0.9996], ["Si", 0.169, 0.3348, 0.9982], ["Si", 0.3356, 0.6716, 0.0075], ["Si", 0.3366, 0.1704, 0.9992], ["Si", 0.5058, 0.5061, 0.0004], ["Si", 0.6728, 0.8475, 0.9976], ["Si", 0.4956, 0.0034, 0.9978], ["Si", 0.6696, 0.3405, 0.998], ["Si", 0.8386, 0.6743, 0.0003], ["Si", 0.838, 0.1734, 0.9971], ["C", 0.1676, 0.673, 0.0129], ["C", 0.3354, 0.0055, 0.0147], ["C", 0.1702, 0.1716, 0.0138], ["C", 0.3347, 0.5028, 0.0134], ["C", 0.5022, 0.8392, 0.0133], ["C", 0.5031, 0.3378, 0.0138], ["C", 0.6704, 0.6762, 0.0129], ["C", 0.8369, 0.0083, 0.0135], ["C", 0.6677, 0.1695, 0.0113], ["C", 0.8347, 0.5045, 0.0142], ["C", 0.002, 0.8391, 0.0148], ["C", 0.0036, 0.3387, 0.0126], ["Si", 0.166, 0.6676, 0.0566], ["Si", 0.3338, 0.0017, 0.0562], ["Si", 0.167, 0.1673, 0.0557], ["Si", 0.3332, 0.4993, 0.0566], ["Si", 0.5014, 0.8353, 0.0564], ["Si", 0.501, 0.3337, 0.0558], ["Si", 0.668, 0.6689, 0.0555], ["Si", 0.8341, 0.0017, 0.0555], ["Si", 0.6669, 0.1673, 0.0548], ["Si", 0.8329, 0.5, 0.056], ["Si", 0.0003, 0.8347, 0.0563], ["Si", 0.9998, 0.3331, 0.0553], ["C", 0.1667, 0.5, 0.07], ["C", 0.3333, 0.8333, 0.07], ["C", 0.1667, 1.0, 0.07], ["C", 0.3333, 0.3333, 0.07], ["C", 0.5, 0.6667, 0.07], ["C", 0.5, 0.1667, 0.07], ["C", 0.6667, 0.5, 0.07], ["C", 0.8333, 0.8333, 0.07], ["C", 0.6667, 1.0, 0.07], ["C", 0.8333, 0.3333, 0.07], ["C", 0.0, 0.6667, 0.07], ["C", 0.0, 0.1667, 0.07], ["Si", 0.1667, 0.5, 0.1122], ["Si", 0.3333, 0.8333, 0.1122], ["Si", 0.1667, 1.0, 0.1122], ["Si", 0.3333, 0.3333, 0.1122], ["Si", 0.5, 0.6667, 0.1122], ["Si", 0.5, 0.1667, 0.1122], ["Si", 0.6667, 0.5, 0.1122], ["Si", 0.8333, 0.8333, 0.1122], ["Si", 0.6667, 1.0, 0.1122], ["Si", 0.8333, 0.3333, 0.1122], ["Si", 0.0, 0.6667, 0.1122], ["Si", 0.0, 0.1667, 0.1122], ["C", 0.1667, 0.6667, 0.1262], ["C", 0.3333, 0.0, 0.1262], ["C", 0.1667, 0.1667, 0.1262], ["C", 0.3333, 0.5, 0.1262], ["C", 0.5, 0.8333, 0.1262], ["C", 0.5, 0.3333, 0.1262], ["C", 0.6667, 0.6667, 0.1262], ["C", 0.8333, 0.0, 0.1262], ["C", 0.6667, 0.1667, 0.1262], ["C", 0.8333, 0.5, 0.1262], ["C", 0.0, 0.8333, 0.1262], ["C", 0.0, 0.3333, 0.1262], ["Si", 0.1667, 0.6667, 0.1683], ["Si", 0.3333, 0.0, 0.1683], ["Si", 0.1667, 0.1667, 0.1683], ["Si", 0.3333, 0.5, 0.1683], ["Si", 0.5, 0.8333, 0.1683], ["Si", 0.5, 0.3333, 0.1683], ["Si", 0.6667, 0.6667, 0.1683], ["Si", 0.8333, 0.0, 0.1683], ["Si", 0.6667, 0.1667, 0.1683], ["Si", 0.8333, 0.5, 0.1683], ["Si", 0.0, 0.8333, 0.1683], ["Si", 0.0, 0.3333, 0.1683], ["C", 1.0, 0.5, 0.1822], ["C", 0.1667, 0.8333, 0.1822], ["C", 0.0, 0.0, 0.1822], ["C", 0.1667, 0.3333, 0.1822], ["C", 0.3333, 0.6667, 0.1822], ["C", 0.3333, 0.1667, 0.1822], ["C", 0.5, 0.5, 0.1822], ["C", 0.6667, 0.8333, 0.1822], ["C", 0.5, 1.0, 0.1822], ["C", 0.6667, 0.3333, 0.1822], ["C", 0.8333, 0.6667, 0.1822], ["C", 0.8333, 0.1667, 0.1822], ["Si", 1.0, 0.5, 0.2244], ["Si", 0.1667, 0.8333, 0.2244], ["Si", 0.0, 0.0, 0.2244], ["Si", 0.1667, 0.3333, 0.2244], ["Si", 0.3333, 0.6667, 0.2244], ["Si", 0.3333, 0.1667, 0.2244], ["Si", 0.5, 0.5, 0.2244], ["Si", 0.6667, 0.8333, 0.2244], ["Si", 0.5, 1.0, 0.2244], ["Si", 0.6667, 0.3333, 0.2244], ["Si", 0.8333, 0.6667, 0.2244], ["Si", 0.8333, 0.1667, 0.2244], ["C", 0.1667, 0.6667, 0.2384], ["C", 0.3333, 0.0, 0.2384], ["C", 0.1667, 0.1667, 0.2384], ["C", 0.3333, 0.5, 0.2384], ["C", 0.5, 0.8333, 0.2384], ["C", 0.5, 0.3333, 0.2384], ["C", 0.6667, 0.6667, 0.2384], ["C", 0.8333, 0.0, 0.2384], ["C", 0.6667, 0.1667, 0.2384], ["C", 0.8333, 0.5, 0.2384], ["C", 0.0, 0.8333, 0.2384], ["C", 0.0, 0.3333, 0.2384], ["H", 0.1667, 0.6667, 0.2623], ["H", 0.3333, 0.0, 0.2623], ["H", 0.1667, 0.1667, 0.2623], ["H", 0.3333, 0.5, 0.2623], ["H", 0.5, 0.8333, 0.2623], ["H", 0.5, 0.3333, 0.2623], ["H", 0.6667, 0.6667, 0.2623], ["H", 0.8333, 0.0, 0.2623], ["H", 0.6667, 0.1667, 0.2623], ["H", 0.8333, 0.5, 0.2623], ["H", 0.0, 0.8333, 0.2623], ["H", 0.0, 0.3333, 0.2623], ["O", 0.6899, 0.6603, 0.7959], ["Sc", 0.4413, 0.809, 0.7817], ["Sc", 0.8987, 0.9846, 0.8613], ["Sc", 0.0148, 0.6782, 0.9367], ["Sc", 0.6946, 0.9979, 0.6806], ["O", 0.4867, 0.9833, 0.6471], ["O", 0.2966, 0.5845, 0.7494], ["O", 0.1642, 0.6987, 0.8581], ["O", 0.0234, 0.5003, 0.9045], ["O", 0.212, 0.9765, 0.8094], ["O", 0.1756, 0.3415, 0.6468], ["Sc", 0.4882, 0.6359, 0.7296], ["O", 0.491, 0.3313, 0.8012], ["O", 0.7175, 0.2806, 0.8961], ["Sc", 0.3267, 0.3282, 0.6732], ["Al", 0.7703, 0.816, 0.7718], ["Al", 0.7556, 0.6833, 0.8335], ["O", 0.1846, 0.2365, 0.7638], ["O", 0.3327, 0.6053, 0.8821], ["Sc", 0.5364, 0.6266, 0.882], ["O", 0.8846, 0.6158, 0.8366], ["O", 0.674, 0.882, 0.9629], ["O", 0.9946, 0.8253, 0.6955], ["O", 0.3421, 0.1652, 0.963], ["O", 0.4932, 0.3241, 0.6951], ["Al", 0.8291, 0.8096, 0.7071], ["O", 0.8189, 0.73, 0.7427], ["O", 0.1938, 0.2004, 0.9087], ["O", 0.3799, 0.0798, 0.9058], ["O", 0.8303, 0.5331, 0.7035], ["O", 0.5773, 0.9688, 0.9056], ["Sc", 0.2903, 0.6236, 0.8382], ["O", 0.0361, 0.6237, 0.7523], ["Al", 0.4393, 0.0157, 0.7282], ["O", 0.7283, 0.7894, 0.8604], ["O", 0.4209, 0.1363, 0.7508], ["O", 0.6832, 0.3561, 0.9615], ["O", 0.5038, 0.4519, 0.9073], ["Sc", 0.677, 0.5805, 0.934], ["O", 0.8444, 0.9811, 0.7054], ["Al", 0.5545, 0.1062, 0.8907], ["O", 0.5081, 0.4782, 0.7497], ["Sc", 0.517, 0.1637, 0.6738], ["Al", 0.325, 0.9558, 0.9384], ["Al", 0.6873, 0.9146, 0.9235], ["O", 0.0389, 0.3241, 0.7109], ["O", 0.513, 0.0731, 0.8517], ["O", 0.858, 0.1959, 0.96], ["Sc", 0.155, 0.9964, 0.6764], ["O", 0.6495, 0.6747, 0.6939], ["O", 0.8508, 0.6799, 0.9641], ["Sc", 0.9961, 0.657, 0.6749], ["Sc", 0.8291, 0.3444, 0.9352], ["O", 0.503, 0.5109, 0.6463], ["O", 0.8629, 0.0297, 0.9055], ["Al", 0.1993, 0.6469, 0.8939], ["O", 0.6499, 0.8235, 0.6465], ["O", 0.3493, 0.2149, 0.8508], ["O", 0.9158, 0.9957, 0.767], ["O", 0.0913, 0.9608, 0.8714], ["Al", 0.6161, 0.4829, 0.7805], ["Sc", 0.1954, 0.4245, 0.7822], ["Al", 0.3408, 0.8228, 0.6726], ["Sc", 0.4213, 0.1175, 0.814], ["O", 0.225, 0.7835, 0.9185], ["O", 0.9773, 0.3239, 0.7872], ["O", 0.4884, 0.8064, 0.6917], ["O", 0.1764, 0.8256, 0.6479], ["O", 0.3139, 0.4542, 0.8195], ["O", 0.3423, 0.6748, 0.6464], ["Sc", 0.0826, 0.824, 0.8406], ["Sc", 0.8673, 0.4719, 0.8732], ["O", 0.0013, 0.0083, 0.9638], ["O", 0.6039, 0.0976, 0.7056], ["O", 0.335, 0.164, 0.647], ["O", 0.9252, 0.8688, 0.8206], ["O", 0.3335, 0.9747, 0.6934], ["O", 0.6566, 0.3351, 0.6471], ["Sc", 0.1377, 0.4595, 0.6801], ["O", 0.6505, 0.7355, 0.9166], ["O", 0.4783, 0.7897, 0.8265], ["O", 0.3573, 0.5155, 0.6917], ["O", 0.6015, 0.8003, 0.7593], ["Al", 0.4241, 0.3833, 0.833], ["O", 0.7733, 0.4751, 0.7718], ["Sc", 0.3622, 0.2672, 0.7392], ["O", 0.167, 0.8591, 0.9642], ["Al", 0.2554, 0.1161, 0.8831], ["O", 0.9135, 0.379, 0.838], ["O", 0.8397, 0.5842, 0.9092], ["O", 0.8325, 0.6451, 0.6469], ["Al", 0.918, 0.2286, 0.8228], ["O", 0.9946, 0.513, 0.9631], ["Al", 0.2035, 0.6767, 0.7367], ["Sc", 0.9572, 0.5035, 0.7993], ["O", 0.468, 0.9869, 0.9623], ["O", 0.1807, 0.3311, 0.9616], ["O", 0.7706, 0.0622, 0.835], ["Al", 0.5847, 0.9813, 0.8317], ["O", 0.5024, 0.501, 0.9645], ["O", 0.806, 0.1431, 0.6485], ["O", 0.5253, 0.0127, 0.796], ["O", 0.5821, 0.5264, 0.8476], ["Al", 0.8657, 0.5888, 0.7415], ["Sc", 0.0175, 0.1481, 0.935], ["Sc", 0.6672, 0.4999, 0.6764], ["O", 0.0119, 0.5034, 0.6482], ["Al", 0.5022, 0.6726, 0.6679], ["O", 0.3482, 0.8487, 0.7459], ["Sc", 0.3557, 0.3292, 0.9372], ["Sc", 0.0702, 0.0537, 0.7991], ["O", 0.0226, 0.0026, 0.6465], ["Sc", 0.0153, 0.1509, 0.7307], ["O", 0.1834, 0.6692, 0.6961], ["O", 0.1982, 0.1694, 0.7041], ["O", 0.1837, 0.6069, 0.7998], ["O", 0.041, 0.1672, 0.8304]]}, "structure_after_r2scan": {"lattice_angstrom": [[9.228, 5.328, 0.0], [-9.228, 5.328, 0.0], [0.0, 0.0, 44.883]], "sites_fractional": [["Si", 0.9978, 0.4927, 0.6114], ["Si", 0.1645, 0.8265, 0.6107], ["Si", 0.9995, 0.9956, 0.6115], ["Si", 0.1629, 0.3282, 0.6104], ["Si", 0.3313, 0.663, 0.6095], ["Si", 0.3297, 0.1609, 0.61], ["Si", 0.4978, 0.497, 0.6094], ["Si", 0.664, 0.8284, 0.6107], ["Si", 0.4958, 0.992, 0.6103], ["Si", 0.6635, 0.3283, 0.6107], ["Si", 0.8308, 0.6592, 0.6107], ["Si", 0.8259, 0.157, 0.6132], ["C", 0.1638, 0.661, 0.5967], ["C", 0.3301, 0.9945, 0.5969], ["C", 0.1651, 0.1633, 0.5966], ["C", 0.3306, 0.4962, 0.5964], ["C", 0.4982, 0.8289, 0.596], ["C", 0.4971, 0.3294, 0.5968], ["C", 0.6658, 0.6628, 0.5968], ["C", 0.8316, 0.995, 0.5976], ["C", 0.6624, 0.1612, 0.5974], ["C", 0.8317, 0.4937, 0.5969], ["C", 0.998, 0.8274, 0.5973], ["C", 0.9947, 0.3257, 0.5978], ["Si", 0.1659, 0.6657, 0.5545], ["Si", 0.3326, 0.999, 0.5545], ["Si", 0.1663, 0.1662, 0.5546], ["Si", 0.3328, 0.4994, 0.5543], ["Si", 0.4999, 0.8329, 0.5543], ["Si", 0.4994, 0.3326, 0.5545], ["Si", 0.6669, 0.6663, 0.5545], ["Si", 0.8331, 0.9993, 0.5552], ["Si", 0.6661, 0.1657, 0.555], ["Si", 0.8332, 0.4987, 0.5547], ["Si", 0.9996, 0.8321, 0.5549], ["Si", 0.9984, 0.3315, 0.5551], ["C", 0.1667, 0.5, 0.5406], ["C", 0.3333, 0.8333, 0.5406], ["C", 0.1667, 1.0, 0.5406], ["C", 0.3333, 0.3333, 0.5406], ["C", 0.5, 0.6667, 0.5406], ["C", 0.5, 0.1667, 0.5406], ["C", 0.6667, 0.5, 0.5406], ["C", 0.8333, 0.8333, 0.5406], ["C", 0.6667, 1.0, 0.5406], ["C", 0.8333, 0.3333, 0.5406], ["C", 0.0, 0.6667, 0.5406], ["C", 0.0, 0.1667, 0.5406], ["Si", 0.1667, 0.5, 0.4984], ["Si", 0.3333, 0.8333, 0.4984], ["Si", 0.1667, 1.0, 0.4984], ["Si", 0.3333, 0.3333, 0.4984], ["Si", 0.5, 0.6667, 0.4984], ["Si", 0.5, 0.1667, 0.4984], ["Si", 0.6667, 0.5, 0.4984], ["Si", 0.8333, 0.8333, 0.4984], ["Si", 0.6667, 1.0, 0.4984], ["Si", 0.8333, 0.3333, 0.4984], ["Si", 0.0, 0.6667, 0.4984], ["Si", 0.0, 0.1667, 0.4984], ["C", 0.1667, 0.6667, 0.4843], ["C", 0.3333, 0.0, 0.4843], ["C", 0.1667, 0.1667, 0.4843], ["C", 0.3333, 0.5, 0.4843], ["C", 0.5, 0.8333, 0.4843], ["C", 0.5, 0.3333, 0.4843], ["C", 0.6667, 0.6667, 0.4843], ["C", 0.8333, 0.0, 0.4843], ["C", 0.6667, 0.1667, 0.4843], ["C", 0.8333, 0.5, 0.4843], ["C", 0.0, 0.8333, 0.4843], ["C", 0.0, 0.3333, 0.4843], ["Si", 0.1667, 0.6667, 0.4423], ["Si", 0.3333, 0.0, 0.4423], ["Si", 0.1667, 0.1667, 0.4423], ["Si", 0.3333, 0.5, 0.4423], ["Si", 0.5, 0.8333, 0.4423], ["Si", 0.5, 0.3333, 0.4423], ["Si", 0.6667, 0.6667, 0.4423], ["Si", 0.8333, 0.0, 0.4423], ["Si", 0.6667, 0.1667, 0.4423], ["Si", 0.8333, 0.5, 0.4423], ["Si", 0.0, 0.8333, 0.4423], ["Si", 0.0, 0.3333, 0.4423], ["C", 1.0, 0.5, 0.4284], ["C", 0.1667, 0.8333, 0.4284], ["C", 0.0, 0.0, 0.4284], ["C", 0.1667, 0.3333, 0.4284], ["C", 0.3333, 0.6667, 0.4284], ["C", 0.3333, 0.1667, 0.4284], ["C", 0.5, 0.5, 0.4284], ["C", 0.6667, 0.8333, 0.4284], ["C", 0.5, 1.0, 0.4284], ["C", 0.6667, 0.3333, 0.4284], ["C", 0.8333, 0.6667, 0.4284], ["C", 0.8333, 0.1667, 0.4284], ["Si", 1.0, 0.5, 0.3862], ["Si", 0.1667, 0.8333, 0.3862], ["Si", 0.0, 0.0, 0.3862], ["Si", 0.1667, 0.3333, 0.3862], ["Si", 0.3333, 0.6667, 0.3862], ["Si", 0.3333, 0.1667, 0.3862], ["Si", 0.5, 0.5, 0.3862], ["Si", 0.6667, 0.8333, 0.3862], ["Si", 0.5, 1.0, 0.3862], ["Si", 0.6667, 0.3333, 0.3862], ["Si", 0.8333, 0.6667, 0.3862], ["Si", 0.8333, 0.1667, 0.3862], ["C", 0.1667, 0.6667, 0.3721], ["C", 0.3333, 0.0, 0.3721], ["C", 0.1667, 0.1667, 0.3721], ["C", 0.3333, 0.5, 0.3721], ["C", 0.5, 0.8333, 0.3721], ["C", 0.5, 0.3333, 0.3721], ["C", 0.6667, 0.6667, 0.3721], ["C", 0.8333, 0.0, 0.3721], ["C", 0.6667, 0.1667, 0.3721], ["C", 0.8333, 0.5, 0.3721], ["C", 0.0, 0.8333, 0.3721], ["C", 0.0, 0.3333, 0.3721], ["H", 0.1667, 0.6667, 0.3483], ["H", 0.3333, 0.0, 0.3483], ["H", 0.1667, 0.1667, 0.3483], ["H", 0.3333, 0.5, 0.3483], ["H", 0.5, 0.8333, 0.3483], ["H", 0.5, 0.3333, 0.3483], ["H", 0.6667, 0.6667, 0.3483], ["H", 0.8333, 0.0, 0.3483], ["H", 0.6667, 0.1667, 0.3483], ["H", 0.8333, 0.5, 0.3483], ["H", 0.0, 0.8333, 0.3483], ["H", 0.0, 0.3333, 0.3483], ["Si", 0.9986, 0.5028, 0.9998], ["Si", 0.1712, 0.8464, 0.9999], ["Si", 0.0021, 0.0047, 0.9996], ["Si", 0.1668, 0.3332, 0.9984], ["Si", 0.3357, 0.6707, 0.0074], ["Si", 0.337, 0.1721, 0.9999], ["Si", 0.5044, 0.5044, 0.0006], ["Si", 0.6716, 0.8438, 0.9981], ["Si", 0.4954, 0.0013, 0.9982], ["Si", 0.6686, 0.3402, 0.9984], ["Si", 0.8378, 0.6733, 0.0005], ["Si", 0.8365, 0.1716, 0.9974], ["C", 0.1678, 0.6724, 0.0129], ["C", 0.3358, 0.0056, 0.0146], ["C", 0.1691, 0.1707, 0.014], ["C", 0.3336, 0.5016, 0.0134], ["C", 0.5023, 0.8379, 0.0138], ["C", 0.5036, 0.3382, 0.0144], ["C", 0.6696, 0.6741, 0.0131], ["C", 0.836, 0.0067, 0.0135], ["C", 0.667, 0.169, 0.0113], ["C", 0.8348, 0.5041, 0.0144], ["C", 0.003, 0.8386, 0.0142], ["C", 0.0023, 0.3375, 0.0128], ["Si", 0.1661, 0.6676, 0.0565], ["Si", 0.3336, 0.0015, 0.056], ["Si", 0.1666, 0.167, 0.0557], ["Si", 0.333, 0.4991, 0.0565], ["Si", 0.5011, 0.8347, 0.0565], ["Si", 0.5013, 0.3339, 0.0559], ["Si", 0.6678, 0.6683, 0.0555], ["Si", 0.834, 0.0014, 0.0554], ["Si", 0.6666, 0.1671, 0.0547], ["Si", 0.8328, 0.4999, 0.0559], ["Si", 0.0007, 0.8348, 0.056], ["Si", 0.9997, 0.3329, 0.0553], ["C", 0.1667, 0.5, 0.07], ["C", 0.3333, 0.8333, 0.07], ["C", 0.1667, 1.0, 0.07], ["C", 0.3333, 0.3333, 0.07], ["C", 0.5, 0.6667, 0.07], ["C", 0.5, 0.1667, 0.07], ["C", 0.6667, 0.5, 0.07], ["C", 0.8333, 0.8333, 0.07], ["C", 0.6667, 1.0, 0.07], ["C", 0.8333, 0.3333, 0.07], ["C", 0.0, 0.6667, 0.07], ["C", 0.0, 0.1667, 0.07], ["Si", 0.1667, 0.5, 0.1122], ["Si", 0.3333, 0.8333, 0.1122], ["Si", 0.1667, 1.0, 0.1122], ["Si", 0.3333, 0.3333, 0.1122], ["Si", 0.5, 0.6667, 0.1122], ["Si", 0.5, 0.1667, 0.1122], ["Si", 0.6667, 0.5, 0.1122], ["Si", 0.8333, 0.8333, 0.1122], ["Si", 0.6667, 1.0, 0.1122], ["Si", 0.8333, 0.3333, 0.1122], ["Si", 0.0, 0.6667, 0.1122], ["Si", 0.0, 0.1667, 0.1122], ["C", 0.1667, 0.6667, 0.1262], ["C", 0.3333, 0.0, 0.1262], ["C", 0.1667, 0.1667, 0.1262], ["C", 0.3333, 0.5, 0.1262], ["C", 0.5, 0.8333, 0.1262], ["C", 0.5, 0.3333, 0.1262], ["C", 0.6667, 0.6667, 0.1262], ["C", 0.8333, 0.0, 0.1262], ["C", 0.6667, 0.1667, 0.1262], ["C", 0.8333, 0.5, 0.1262], ["C", 0.0, 0.8333, 0.1262], ["C", 0.0, 0.3333, 0.1262], ["Si", 0.1667, 0.6667, 0.1683], ["Si", 0.3333, 0.0, 0.1683], ["Si", 0.1667, 0.1667, 0.1683], ["Si", 0.3333, 0.5, 0.1683], ["Si", 0.5, 0.8333, 0.1683], ["Si", 0.5, 0.3333, 0.1683], ["Si", 0.6667, 0.6667, 0.1683], ["Si", 0.8333, 0.0, 0.1683], ["Si", 0.6667, 0.1667, 0.1683], ["Si", 0.8333, 0.5, 0.1683], ["Si", 0.0, 0.8333, 0.1683], ["Si", 0.0, 0.3333, 0.1683], ["C", 1.0, 0.5, 0.1822], ["C", 0.1667, 0.8333, 0.1822], ["C", 0.0, 0.0, 0.1822], ["C", 0.1667, 0.3333, 0.1822], ["C", 0.3333, 0.6667, 0.1822], ["C", 0.3333, 0.1667, 0.1822], ["C", 0.5, 0.5, 0.1822], ["C", 0.6667, 0.8333, 0.1822], ["C", 0.5, 1.0, 0.1822], ["C", 0.6667, 0.3333, 0.1822], ["C", 0.8333, 0.6667, 0.1822], ["C", 0.8333, 0.1667, 0.1822], ["Si", 1.0, 0.5, 0.2244], ["Si", 0.1667, 0.8333, 0.2244], ["Si", 0.0, 0.0, 0.2244], ["Si", 0.1667, 0.3333, 0.2244], ["Si", 0.3333, 0.6667, 0.2244], ["Si", 0.3333, 0.1667, 0.2244], ["Si", 0.5, 0.5, 0.2244], ["Si", 0.6667, 0.8333, 0.2244], ["Si", 0.5, 1.0, 0.2244], ["Si", 0.6667, 0.3333, 0.2244], ["Si", 0.8333, 0.6667, 0.2244], ["Si", 0.8333, 0.1667, 0.2244], ["C", 0.1667, 0.6667, 0.2384], ["C", 0.3333, 0.0, 0.2384], ["C", 0.1667, 0.1667, 0.2384], ["C", 0.3333, 0.5, 0.2384], ["C", 0.5, 0.8333, 0.2384], ["C", 0.5, 0.3333, 0.2384], ["C", 0.6667, 0.6667, 0.2384], ["C", 0.8333, 0.0, 0.2384], ["C", 0.6667, 0.1667, 0.2384], ["C", 0.8333, 0.5, 0.2384], ["C", 0.0, 0.8333, 0.2384], ["C", 0.0, 0.3333, 0.2384], ["H", 0.1667, 0.6667, 0.2623], ["H", 0.3333, 0.0, 0.2623], ["H", 0.1667, 0.1667, 0.2623], ["H", 0.3333, 0.5, 0.2623], ["H", 0.5, 0.8333, 0.2623], ["H", 0.5, 0.3333, 0.2623], ["H", 0.6667, 0.6667, 0.2623], ["H", 0.8333, 0.0, 0.2623], ["H", 0.6667, 0.1667, 0.2623], ["H", 0.8333, 0.5, 0.2623], ["H", 0.0, 0.8333, 0.2623], ["H", 0.0, 0.3333, 0.2623], ["O", 0.6832, 0.639, 0.7966], ["Sc", 0.4248, 0.7847, 0.7824], ["Sc", 0.8916, 0.9599, 0.8626], ["Sc", 0.0119, 0.6776, 0.9389], ["Sc", 0.6887, 0.9882, 0.6803], ["O", 0.4826, 0.977, 0.6474], ["O", 0.286, 0.5687, 0.7506], ["O", 0.1312, 0.6454, 0.8619], ["O", 0.0108, 0.4351, 0.9044], ["O", 0.2048, 0.9483, 0.812], ["O", 0.17, 0.3337, 0.6471], ["Sc", 0.4765, 0.6156, 0.7303], ["O", 0.4811, 0.308, 0.8024], ["O", 0.7076, 0.2561, 0.8964], ["Sc", 0.318, 0.3174, 0.6737], ["Al", 0.7566, 0.7921, 0.772], ["Al", 0.7468, 0.6574, 0.8343], ["O", 0.1737, 0.2128, 0.7644], ["O", 0.3218, 0.5696, 0.883], ["Sc", 0.532, 0.6039, 0.8832], ["O", 0.8723, 0.5858, 0.8375], ["O", 0.6706, 0.8709, 0.9633], ["O", 0.9874, 0.8157, 0.6961], ["O", 0.3455, 0.1769, 0.9642], ["O", 0.4859, 0.3142, 0.6957], ["Al", 0.8201, 0.796, 0.7076], ["O", 0.8066, 0.7093, 0.7426], ["O", 0.1868, 0.1833, 0.9093], ["O", 0.3679, 0.0446, 0.9061], ["O", 0.8233, 0.521, 0.7031], ["O", 0.5585, 0.9389, 0.9078], ["Sc", 0.2733, 0.5909, 0.8396], ["O", 0.0253, 0.6035, 0.7526], ["Al", 0.4316, 0.9986, 0.7283], ["O", 0.7226, 0.7643, 0.8616], ["O", 0.4122, 0.1176, 0.7512], ["O", 0.682, 0.3592, 0.9619], ["O", 0.5026, 0.4311, 0.9081], ["Sc", 0.6718, 0.5517, 0.9352], ["O", 0.8335, 0.967, 0.7068], ["Al", 0.5479, 0.0825, 0.8914], ["O", 0.4924, 0.4574, 0.7512], ["Sc", 0.5113, 0.1546, 0.6742], ["Al", 0.3317, 0.9151, 0.9362], ["Al", 0.6795, 0.8908, 0.9242], ["O", 0.0354, 0.3121, 0.712], ["O", 0.5061, 0.0474, 0.8526], ["O", 0.8546, 0.1914, 0.9604], ["Sc", 0.1475, 0.9855, 0.6762], ["O", 0.6397, 0.6622, 0.6946], ["O", 0.8486, 0.6776, 0.9642], ["Sc", 0.9892, 0.6479, 0.6749], ["Sc", 0.827, 0.3402, 0.9348], ["O", 0.4968, 0.5039, 0.6468], ["O", 0.8526, 0.0092, 0.9059], ["Al", 0.1797, 0.594, 0.8965], ["O", 0.6444, 0.8155, 0.6471], ["O", 0.3399, 0.1901, 0.8525], ["O", 0.905, 0.9702, 0.7689], ["O", 0.0831, 0.932, 0.8741], ["Al", 0.6037, 0.4599, 0.7813], ["Sc", 0.1853, 0.4006, 0.7825], ["Al", 0.3344, 0.8133, 0.6725], ["Sc", 0.4129, 0.0943, 0.8157], ["O", 0.218, 0.7364, 0.9209], ["O", 0.9662, 0.294, 0.7866], ["O", 0.481, 0.7974, 0.6921], ["O", 0.1711, 0.8187, 0.6483], ["O", 0.3003, 0.4268, 0.8202], ["O", 0.3374, 0.6682, 0.6466], ["Sc", 0.0717, 0.7944, 0.8428], ["Sc", 0.8694, 0.4431, 0.8728], ["O", 0.0003, 0.0073, 0.9638], ["O", 0.5968, 0.086, 0.706], ["O", 0.3302, 0.157, 0.6474], ["O", 0.9217, 0.8419, 0.823], ["O", 0.3267, 0.963, 0.6937], ["O", 0.6504, 0.3267, 0.6474], ["Sc", 0.127, 0.4462, 0.68], ["O", 0.6481, 0.713, 0.9178], ["O", 0.4584, 0.7625, 0.8275], ["O", 0.3479, 0.5049, 0.692], ["O", 0.5877, 0.7766, 0.7606], ["Al", 0.4122, 0.3578, 0.8342], ["O", 0.7599, 0.452, 0.7715], ["Sc", 0.3515, 0.2463, 0.7392], ["O", 0.1744, 0.8556, 0.9632], ["Al", 0.2465, 0.0916, 0.8852], ["O", 0.8928, 0.3423, 0.8366], ["O", 0.8444, 0.5503, 0.912], ["O", 0.827, 0.6397, 0.6473], ["Al", 0.9044, 0.1951, 0.8217], ["O", 0.994, 0.5115, 0.9633], ["Al", 0.193, 0.6596, 0.7366], ["Sc", 0.941, 0.4721, 0.7989], ["O", 0.4681, 0.9772, 0.9629], ["O", 0.174, 0.3276, 0.9618], ["O", 0.7584, 0.0293, 0.8347], ["Al", 0.5729, 0.9534, 0.8321], ["O", 0.4987, 0.4974, 0.9646], ["O", 0.8033, 0.1382, 0.649], ["O", 0.5138, 0.988, 0.7969], ["O", 0.571, 0.5032, 0.8479], ["Al", 0.8548, 0.5688, 0.7416], ["Sc", 0.0089, 0.1422, 0.9346], ["Sc", 0.66, 0.4902, 0.676], ["O", 0.0063, 0.4964, 0.6482], ["Al", 0.4947, 0.6637, 0.6683], ["O", 0.337, 0.8314, 0.7464], ["Sc", 0.3452, 0.3233, 0.938], ["Sc", 0.0617, 0.0243, 0.8001], ["O", 0.0166, 0.997, 0.647], ["Sc", 0.0051, 0.1355, 0.7317], ["O", 0.175, 0.6565, 0.6962], ["O", 0.1896, 0.1568, 0.7044], ["O", 0.1646, 0.5761, 0.8016], ["O", 0.03, 0.1386, 0.8309]]}, "definitions": "The barrier for holes is the channel's valence edge less the insulator's, and that for electrons is the insulator's conduction edge less the channel's. By our own rule, the glass's valence edge passes over one filled level for every 20 anions, which in oxides usually puts it 0.2 to 0.7 eV under the highest, and with nitrogen can put it further. Its conduction edge passes over up to as many empty levels that are spread over fewer than ten atoms.", "run_times": ["r²SCAN and HSE06 on the channel's crystal (8 atoms): 8 s on 16 vCPUs (Intel Xeon).", "melt, quench and vibrations of the glass with PET-MAD, 6 runs (115 atoms): 2,468 to 2,528 s each on 4 vCPUs (AMD EPYC).", "r²SCAN relaxation of the glass in the DFT code, 6 runs (115 atoms): 87 to 407 s each on 16 vCPUs (AMD EPYC, Intel Xeon).", "levels of the glass in the DFT code, once with HSE06 and twice with dielectric-dependent PBE0, 6 runs (115 atoms): 326 to 812 s each on 16 vCPUs (AMD EPYC, Intel Xeon).", "melt and quench of the insulator on the channel with PET-MAD, 10 runs (285 atoms): 1,227 to 1,672 s each on 16 vCPUs (AMD EPYC).", "r²SCAN relaxation of the stack in the DFT code, 10 runs (381 atoms): 193 to 464 s each on 16 vCPUs (AMD EPYC, Intel Xeon)."]}